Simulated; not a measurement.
{"formula": "V2Te2O9", "space_group": "Fdd2", "property": "piezoelectric response", "method": {"name": "r²SCAN, from the Berry phases and stresses of strained cells, the Born charges and the vibrations at Γ, at 0 K", "program": "dft", "known_error": "In our tests of r²SCAN on three crystals like wurtzite, d₃₃ was 2 to 20% from the measured one, and a soft crystal's coefficients, or those whose electrons' and atoms' parts largely cancel, can be much further off."}, "notes": ["The coefficients are the independent ones of one domain, in Voigt's notation, with x along a and y in the plane of a and b. e is for a held strain, and d for a free crystal. Both change sign in the inverted crystal.", "The values leave out spin–orbit coupling.", "The remaining notes are on the crystal's structure and ground state.", "In our tests on thirteen oxides of pentavalent V, the gap in r²SCAN was from 13% narrower than the measured one to 30% wider, and more often wider."], "caution": "Some of these results are doubtful; see the notes after them.", "structure": {"cell": {"a": 6.82, "b": 28.246, "c": 7.191}, "sites": [["V", "16b", 0.0518, 0.1594, 0], ["Te", "16b", 0.0668, 0.2024, 0.4535], ["O", "8a", 0, 0, 0.1203], ["O", "16b", 0.0036, 0.0961, 0.2053], ["O", "16b", 0.0221, 0.3055, 0.7089], ["O", "16b", 0.035, 0.108, 0.8248], ["O", "16b", 0.1053, 0.2022, 0.8634]], "relaxed_in": "r²SCAN", "starting_structure": "a measured one from the Crystallography Open Database"}, "values": {"largest_longitudinal_e_C_per_m2": 1.79, "largest_longitudinal_d_pC_per_N": 20.2, "largest_shear_d_pC_per_N": 20.1, "size_of_hydrostatic_d_pC_per_N": 20.4, "largest_longitudinal_g_mV_m_per_N": 114, "largest_thickness_coupling_k2_percent": 20.1, "largest_shear_thickness_coupling_k2_percent": 4.0, "largest_clamped_film_e31f_C_per_m2": null, "largest_harvesting_figure_GPa": null, "e_C_per_m2": {"e15": -0.28, "e24": 0.33, "e31": -0.41, "e32": -0.49, "e33": -1.79}, "d_pC_per_N": null, "elastic_constants_GPa": {"C11": 75.6, "C12": 14.9, "C13": 28.1, "C22": 75.8, "C23": 15.3, "C33": 90.0, "C44": 16.5, "C55": 33.1, "C66": 29.7}}, "ground_state": {"method": "r²SCAN", "program": "dft", "energy_above_hull_meV_per_atom": 0, "magnetic_order": "none"}, "notes_on_the_results": {"notes": ["Strain coefficients, for a free crystal, as calculated but too unsure to count: d₁₅ = −8.5, d₂₄ = 20.1, d₃₁ = 2.7, d₃₂ = −2.9 and d₃₃ = −20.2 pC/N.", "The longitudinal e is largest in size along c, at −1.79 C/m². Of that, +0.15 comes from the electrons with the atoms held, and −1.94 from the atoms' shifts.", "A plate's most nearly longitudinal thickness vibration has a coupling k² of up to 20.1%, with the plate's normal along c. Along it, the static permittivity with the cell held is 15.9, and the stiffness against stretching is 90 GPa. A shear thickness vibration's k² is up to 4.0%, with the normal along (x, y, z) = (0.71, 0.00, 0.71). Its motion is along (x, y, z) = (0.78, 0.00, −0.63), with an e of 0.38 C/m² in size and a stiffness at zero field of 27.3 GPa. The static permittivity along that normal is 14.1.", "A clamped film's transverse coefficient e₃₁,f is too unsure to count as a result, since a small error in the forces would change it by more than a quarter.", "The strain coefficients d are too unsure to count one by one, since together they would change by more than a quarter with C₁₁, C₂₂, … C₆₆ each 1 GPa stiffer and the vibrations stiffer by their likely error. Most of that change comes from the vibrations, the lowest of which is at 31 cm⁻¹. The largest longitudinal d is less sensitive, and is 20.2 pC/N in size, with the field along c. A plate's largest voltage coefficient g is less sensitive, and is 114 mV m/N in size, with the field along c. The largest shear coefficient is less sensitive, and is 20.1 pC/N in size, with the field along b. The hydrostatic coefficient, which is the polarisation that an equal pressure on all sides gives, is less sensitive, and is 20.4 pC/N in size. For a field along the polar axis, in whichever sense gives the larger result, the least of the three principal strain coefficients is −2.7 pC/N.", "Those oversensitive figures came out as follows: e₃₁,f 0.85 C/m² and e₃₁,f²/ε 2.9 GPa."]}, "run_times": {"this_property": ["r²SCAN DFPT Γ-point phonons, permittivity and Born charges with their ground state (26 atoms, 40 k-points, further k-points of its own for the field's response): 10 min on 4 vCPUs (Intel Xeon Platinum 8259CL).", "r²SCAN DFPT Γ-point phonons with their ground state (26 atoms, 200 k-points): 11 s on one H100 GPU.", "r²SCAN single point with Berry-phase polarisation, 7 runs (26 atoms, 5×5×5 k-mesh): 12 to 38 s each on 16 vCPUs (Intel Xeon), summing to 3.3 min.", "Together these used 94 vCPU-minutes and 11 s of an H100."]}}